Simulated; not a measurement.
{"property": "core-level binding energies and their shifts (XPS)", "surface": "bare CoSi₂(111), ending in a Si–Co–Si trilayer", "species": "TiCl4 (titanium tetrachloride), adsorbed whole. Its Ti is bonded to 1 Co and 2 Si of the surface; 2 of its Cl are each bonded to 1 Si of the surface.", "structure_from": "r²SCAN+rVV10 in our DFT code relaxed it, after a search with a learned potential. It's the lowest structure found in which the adsorbate stays whole, but the search also met a lower product of a reaction. In that functional it lies at -1.17 eV from the clean slab and the free adsorbate.", "series": ["Core levels after adsorption of compounds of Ti on bare CoSi₂(111), ending in a Si–Co–Si trilayer, changing the ligands", "Core levels after adsorption of the compounds MCl4 on bare CoSi₂(111), ending in a Si–Co–Si trilayer, changing the central atom M", "Core levels after adsorption of TiCl4 on bare silicides and aluminides, changing the compound"], "slab": "The slab was cut from the bulk crystal, with 3 Si–Co–Si trilayers. The lowest is held at the bulk's places. Here its cell has 54 Si, 27 Co, Ti and 4 Cl in all, on 1.10 nm², which makes 0.91 of the added species per nm².", "definition": "A binding energy is the energy that takes one electron out of that atom's core shell, with the other electrons relaxed and the nuclei held, as in the main line of an X-ray photoelectron spectrum (XPS). It counts from the Fermi level. For a shift from a gas, the clean face's work function is added. A shift is this line less the other, so that a positive one is a higher binding energy. Its initial-state part is the change in the depth of the shell's Kohn–Sham level without a hole, and its final-state part is the rest, which is negative where the hole is better screened. Satellites, multiplets and vibrations are left out.", "method": "Plane-wave PAW DFT in VASP 6.6.1, in r²SCAN, RPBE and PBEsol, all on that one structure, with a cutoff of 450 eV, real-space projectors, Gaussian smearing of 0.15 eV, a shifted 3×3 mesh, and the Coulomb kernel cut off across the vacuum. The PAW files are Si_GW, Co, Ti_sv and Cl_GW. Each energy is the difference of two self-consistent total energies, with and without the hole (ΔSCF). The hole is spherical and has no spin, and the rest of the core is frozen. The runs have no spin. The electron goes to the Fermi level. Our own classical correction, for a charge and its mirror image with the calculated dipole, takes out the repulsion of the hole's periodic images. Charges are Bader's, from critic2, and count the hole's own. They're only a rough guide to a shift, since a hole makes its atom's basin swell, and the border between two atoms of one element moves easily. So a species' gain of Bader electrons overstates what the hole draws from the slab, most of all where its atom is bonded to the surface. A bond here is a distance within about 0.4 Å of the sum of two covalent radii.", "scale": "The calculation gives only differences, so each functional is made to match one measured line of each element, which no shift depends on: Ti 2p3/2 at 453.8 eV from the Fermi level in titanium (as given by the X-Ray Data Booklet); Cl 2p3/2 at 207.39 eV in HCl gas (as given by Beach, 1985); Si 2p3/2 at 107.1 eV in SiH4 gas (our estimate from the 107.3 eV that Ozaki et al., 2016 give for Si 2p, which we take for the doublet's centre); Co 2p3/2 at 778.06 eV from the Fermi level in CoTe₂ (as given by Shelke et al., 2025).", "known_errors": "Our lab check was on faces of metals, clean and with atoms or small molecules. r²SCAN missed 19 measured shifts of the substrate's own top atoms by 0.07 eV on average, or 20% of their mean size (RPBE by 0.06 eV and PBEsol by 0.06 eV), and by 0.1 at most, and had the right sign in 15 of the 15 of 0.2 eV or more. It missed 34 binding energies by 0.20 eV on average, or 0.05% (RPBE by 0.26 eV and PBEsol by 0.27 eV), and by 0.7 at most. In a change of those from one species or surface to another it missed by 0.29 eV, or 23% of the changes' mean size. That met our own marks. It had no case like this one, with such a species on this sort of substrate, so these values' errors may be larger. A transition metal's own line in a compound is less sure: r²SCAN missed 6 measured shifts of Ti, Cr, Fe and Co between gases by 0.45 eV on average, or 18% (HSE06 by 0.30 eV). The scale of Ti and Co is set in a metallic crystal, and carries over to other materials less well. On such scales r²SCAN's binding energies of gases were off from measurements by -0.1 to +0.1 eV for Sn, -1.2 to -0.3 eV for Ti, -1.1 to -0.3 eV for Cr, +0.3 to +0.4 eV for Fe and +0.2 to +0.9 eV for Co (at most 0.3%), and no other element was tested. A distance between such a line and another element's has that error too, and shifts between like compounds should be surer. On the molecules by which we chose the PAW files, r²SCAN's shifts differed on average from those of all-electron PySCF, whose whole core relaxes, by 0.09 eV for Ti (3%; 3 molecules; 0.10 eV in the final-state part alone), 0.09 eV for Cl (3%; 7 molecules; 0.03 eV in the final-state part alone), 0.18 eV for Si (7%; 6 molecules; 0.11 eV in the final-state part alone) and 0.04 eV for Co (5%; 2 molecules; 0.17 eV in the final-state part alone). In tests on Al, Cu or Ru, a line moved by 0.02 eV on average and 0.07 at most with the holes twice as far apart, at the same coverage (6 holes, in PBEsol); by 0.01 eV on average and 0.02 at most with a finer k-mesh (6 holes, in PBEsol); by 0.04 eV on average and 0.14 at most with a cutoff of 600 eV and exact projectors (6 holes, in r²SCAN). At the top of a tall species the holes' distance moved one by 0.11 eV. No thicker slab of a metal was tested. No shift of a surface species from a free molecule was checked against measurements, and such a one also has the error of the face's vacuum level. The lines are for this coverage, and include the field of the species in the other cells. In three PBEsol tests outside metals, a quarter of the coverage moved a line by 0.14 to 0.37 eV, or 14 to 27% of the species' change to the vacuum level. A line also depends on its structure: bonds 0.02 Å shorter moved one molecule's Hf 4f by 0.22 eV.", "substrate": {"about": "Its own lines are of a hole in a supercell of 81 atoms of the bulk crystal, at the slab's calculated lattice. The scales' crystals have lattices of their own, so even a pure metal's line can differ a little from the one that sets its scale.", "binding_energy_eV": {"Co 2p3/2": {"r²SCAN": 778.54, "RPBE": 778.61, "PBEsol": 778.59}, "Si 2p3/2": {"r²SCAN": 99.39, "RPBE": 99.5, "PBEsol": 99.58}}, "clean_face's_work_function_eV": {"r²SCAN": 5.29, "RPBE": 5.06, "PBEsol": 5.2}, "work_function_with_the_species_in_r²SCAN_eV": 5.4}, "lines": [{"line": "Ti 2p3/2", "atom": "Ti1", "which_is": "Ti in TiCl4, bonded to 4 Cl, and to Co and 2 Si of the surface", "atoms_like_it_with_itself": 1, "bond_lengths_ang": {"Cl": [2.22, 2.24, 2.47, 2.47], "surface Co": [2.43], "surface Si": [2.89, 2.9]}, "height_over_the_clean_face's_outermost_heavy_atom_ang": 2.0, "doubt": "So cases with and without spin compare poorly.", "binding_energy_eV": {"RPBE": 455.21, "PBEsol": 455.17}, "shifts": [{"from": "free TiCl4's Ti bonded to 4 Cl", "eV": {"RPBE": -4.33, "PBEsol": -4.18}, "initial-state_part_in_r²SCAN_eV": -0.71, "final-state_part_in_r²SCAN_eV": -3.63}], "in_r²SCAN": {"bader_charge_without_and_with_the_hole_e": [1.78, 1.4], "species'_gain_of_bader_electrons_with_the_hole": 1.22, "correction_for_the_hole's_images_already_included_eV": 0.0}}, {"line": "Cl 2p3/2", "atom": "Cl2", "which_is": "Cl in TiCl4, bonded to Ti, and to Si of the surface", "atoms_like_it_with_itself": 2, "bond_lengths_ang": {"Ti": [2.47], "surface Si": [2.25]}, "height_over_the_clean_face's_outermost_heavy_atom_ang": 2.1, "binding_energy_eV": {"r²SCAN": 198.76, "RPBE": 198.77, "PBEsol": 198.82}, "shifts": [{"from": "free TiCl4's Cl bonded to Ti", "eV": {"r²SCAN": -1.98, "RPBE": -2.09, "PBEsol": -2.01}, "initial-state_part_in_r²SCAN_eV": 0.52, "final-state_part_in_r²SCAN_eV": -2.5}], "in_r²SCAN": {"bader_charge_without_and_with_the_hole_e": [-0.68, -0.08], "species'_gain_of_bader_electrons_with_the_hole": 0.52, "correction_for_the_hole's_images_already_included_eV": -0.01}}, {"line": "Cl 2p3/2", "atom": "Cl3", "which_is": "Cl in TiCl4, bonded to Ti", "atoms_like_it_with_itself": 1, "bond_lengths_ang": {"Ti": [2.24]}, "height_over_the_clean_face's_outermost_heavy_atom_ang": 2.8, "binding_energy_eV": {"r²SCAN": 197.86, "RPBE": 197.91, "PBEsol": 197.97}, "shifts": [{"from": "free TiCl4's Cl bonded to Ti", "eV": {"r²SCAN": -2.88, "RPBE": -2.94, "PBEsol": -2.86}, "initial-state_part_in_r²SCAN_eV": -0.69, "final-state_part_in_r²SCAN_eV": -2.19}], "in_r²SCAN": {"bader_charge_without_and_with_the_hole_e": [-0.56, 0.02], "species'_gain_of_bader_electrons_with_the_hole": 0.62, "correction_for_the_hole's_images_already_included_eV": -0.04}}, {"line": "Cl 2p3/2", "atom": "Cl4", "which_is": "Cl in TiCl4, bonded to Ti", "atoms_like_it_with_itself": 1, "bond_lengths_ang": {"Ti": [2.22]}, "height_over_the_clean_face's_outermost_heavy_atom_ang": 3.1, "binding_energy_eV": {"r²SCAN": 198.15, "RPBE": 198.2, "PBEsol": 198.25}, "shifts": [{"from": "free TiCl4's Cl bonded to Ti", "eV": {"r²SCAN": -2.59, "RPBE": -2.66, "PBEsol": -2.58}, "initial-state_part_in_r²SCAN_eV": -0.33, "final-state_part_in_r²SCAN_eV": -2.26}], "in_r²SCAN": {"bader_charge_without_and_with_the_hole_e": [-0.54, 0.02], "species'_gain_of_bader_electrons_with_the_hole": 0.66, "correction_for_the_hole's_images_already_included_eV": -0.05}}, {"line": "Si 2p3/2", "atom": "Si5", "which_is": "surface Si bonded to 3 Co and 2 Si, and to Cl and Ti of the species", "atoms_like_it_with_itself": 2, "bond_lengths_ang": {"Co": [2.24, 2.25, 2.29], "Si": [2.56, 2.58], "species Cl": [2.25], "species Ti": [2.89]}, "height_over_the_clean_face's_outermost_heavy_atom_ang": 0.0, "binding_energy_eV": {"r²SCAN": 99.51, "RPBE": 99.59, "PBEsol": 99.68}, "shifts": [{"from": "the substrate's own line", "eV": {"r²SCAN": 0.12, "RPBE": 0.09, "PBEsol": 0.1}, "initial-state_part_in_r²SCAN_eV": 0.19, "final-state_part_in_r²SCAN_eV": -0.07}], "in_r²SCAN": {"bader_charge_without_and_with_the_hole_e": [0.83, -0.11], "correction_for_the_hole's_images_already_included_eV": 0.0}}, {"line": "Co 2p3/2", "atom": "Co6", "which_is": "surface Co bonded to 7 Si, and to Ti of the species", "atoms_like_it_with_itself": 1, "bond_lengths_ang": {"Si": "2.24 to 2.46", "species Ti": [2.43]}, "height_over_the_clean_face's_outermost_heavy_atom_ang": -0.4, "binding_energy_eV": {"r²SCAN": 778.78, "RPBE": 778.79, "PBEsol": 778.78}, "shifts": [{"from": "the substrate's own line", "eV": {"r²SCAN": 0.24, "RPBE": 0.19, "PBEsol": 0.19}, "initial-state_part_in_r²SCAN_eV": 0.37, "final-state_part_in_r²SCAN_eV": -0.13}], "in_r²SCAN": {"bader_charge_without_and_with_the_hole_e": [-1.19, -0.91], "correction_for_the_hole's_images_already_included_eV": 0.0}}], "agreement_of_the_functionals": {"shifts_whose_sign_they_agree_on": 5, "shifts_whose_sign_they_disagree_on": 0, "other_shifts_within_0.1_eV_of_zero_in_one_or_more": 1, "their_mean_span": "0.08 eV, or 4% of the shifts' mean size"}, "clean_face's_top_atoms'_binding_energies_in_r²SCAN_eV": ["Si bonded to 3 Co and 3 Si, 0.0 Å deep: 98.54", "Co bonded to 7 Si, 0.7 Å deep: 778.24", "Si bonded to 4 Co and 3 Si, 1.4 Å deep: 99.23", "Si bonded to 4 Co, 2.9 Å deep: 99.33"], "structure": {"about": "In Å, with z along the outward normal. The atoms with lines are numbered, and the rest of the species and the slab's nearest atoms follow.", "cell_ang": [[11.259, 0.0, 0.0], [-5.629, 9.75, 0.0], [0.0, 0.0, 21.0]], "atoms": ["Ti1 0.00 0.00 0.00", "Cl2 1.39 -2.04 0.09", "Cl3 1.80 1.04 0.84", "Cl4 -1.64 -0.95 1.16", "Si5 1.61 -1.31 -2.02", "Co6 -0.27 -0.16 -2.41", "Cl -1.07 2.22 0.09", "Si -0.33 2.05 -2.02", "Co 3.44 -0.19 -2.70", "Si -2.20 -1.27 -1.93", "Co 1.55 -3.45 -2.82", "Si -2.15 0.86 -3.41", "Si -0.33 -2.30 -3.41", "Si 1.58 0.91 -3.43", "Si -0.30 -0.17 -4.87", "Si 3.47 -2.35 -3.44", "Co -2.21 3.06 -2.82", "Si 3.43 1.98 -2.03"]}, "run_times": ["the ground state of a slab in VASP, in PBEsol and then RPBE and then r²SCAN (86 atoms): 1,638 s on 16 vCPUs (Intel Xeon).", "a core hole of a slab in VASP, in PBEsol and then RPBE and then r²SCAN, 6 runs (86 atoms): 1,427 to 2,241 s each on 16 vCPUs (AMD EPYC, Intel Xeon)."]}